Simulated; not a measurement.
{"formula": "La4Zn3Bi8", "space_group": "I-42m", "property": "plasma frequency and Fermi velocity", "method": {"name": "r²SCAN+rVV10", "program": "The DFT code and BoltzTraP2 26.3.1", "known_error": "In our tests on 28 metals, its plasma frequencies missed the measured ones by 13% in the median and were mostly too high, most of all in the magnets Fe and FeSn, at 1.7 and 2.6 times the measured."}, "notes": ["BoltzTraP2 interpolated the bands from 6875 irreducible k-points. The sums over the Fermi surface are at 300 K, without spin–orbit coupling. The plasma frequency is Drude's, unscreened. All electrons are taken to have one mean free path λ, which isn't calculated. Correlations that make electrons heavier are left out."], "values": {"plasma_frequency_eV": 4.32, "rms_fermi_velocity_1e5_m_per_s": 8.99, "resistivity_times_mean_free_path_1e-16_ohm_m2": 27.5, "lowest_plasma_frequency_eV": 1.19, "highest_plasma_frequency_eV": 5.22, "resistivity_times_mean_free_path_along_best_axis_1e-16_ohm_m2": 19.3, "resistivity_times_mean_free_path_along_worst_axis_1e-16_ohm_m2": 185}, "structure": {"cell": {"a": 6.5, "c": 20.651}, "sites": [["La", "8i", 0.246, 0.246, 0.1263], ["Zn", "2a", 0, 0, 0], ["Zn", "4c", 0, 0.5, 0], ["Bi", "4d", 0, 0.5, 0.25], ["Bi", "4e", 0, 0, 0.251], ["Bi", "8i", 0.2462, 0.2462, 0.4212]], "relaxed_in": "r²SCAN+rVV10", "starting_structure": "a calculated one, made by putting other elements into a structure from the Materials Project or the Crystallography Open Database and relaxing it with the learned potential PET-OMat"}, "ground_state": {"method": "r²SCAN+rVV10", "program": "dft", "energy_above_hull_meV_per_atom": 21, "magnetic_order": "none"}, "notes_on_the_results": {"notes": ["The plasma frequency is 5.22 eV in the ab plane and 1.19 along c, with a root mean square of 4.32. On their own k-mesh, these sums have 0.26 states per eV and atom at the Fermi level.", "The resistivity times λ is 19.3 × 10⁻¹⁶ Ω m² in the ab plane and 185 along c, with a harmonic mean of 27.5."]}, "run_times": {"this_property": ["r²SCAN+rVV10 single point with band energies, 18 runs (15 atoms, 100 k-points): from 10 s (bands at 27 k-points) to 6.7 min (bands at 1,375 k-points) on 16 vCPUs, summing to 54 min.", "BoltzTraP2, band interpolation and Boltzmann transport, 6 runs (15 atoms, 6 bands): from 3 s (27 irreducible k-points) to 36 s (2,310 irreducible k-points) on 4 vCPUs, summing to 69 s.", "BoltzTraP2, band interpolation and Boltzmann transport (15 atoms, 6 bands, 6,875 irreducible k-points): 3.9 min on 32 vCPUs (Intel Xeon).", "Together these used 17 vCPU-hours."]}}